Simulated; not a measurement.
{"formula": "K3Ag3As2", "space_group": "R-3m", "property": "band gap", "method": {"name": "HSE06, without phonons or spin–orbit coupling, but for the values that name the coupling", "program": "dft", "known_error": "In our tests on 80 compounds of Cu or Ag, HSE06 missed the measured gap by 0.35 eV on average, and was usually too narrow."}, "notes": ["Coordinates of k are in the reciprocal axes of the conventional cell."], "structure": {"cell": {"a": 5.909, "c": 21.313}, "sites": [["K", "3a", 0, 0, 0], ["K", "6c", 0, 0, 0.4089], ["Ag", "9d", 0.5, 0, 0.5], ["As", "6c", 0, 0, 0.2557]], "relaxed_in": "r²SCAN+rVV10", "starting_structure": "a measured one from the Crystallography Open Database"}, "values": {"band_gap_eV": 1.64, "gap_type": "direct", "valence_top_at": "zone-boundary point k = (0, 0, 1.5)", "conduction_bottom_at": "zone-boundary point k = (0, 0, 1.5)", "least_direct_gap_eV": 1.64, "band_gap_with_spin_orbit_eV": 1.57}, "ground_state": {"method": "r²SCAN+rVV10", "program": "dft", "energy_above_hull_meV_per_atom": 0, "band_gap_eV": 1.29, "magnetic_order": "none"}, "notes_on_the_results": {"notes": ["The gap with spin–orbit coupling is HSE06's, less the 0.07 eV that the coupling takes from the gap in r²SCAN on this structure."]}, "run_times": {"this_property": ["HSE06 single point with band energies (8 atoms, 108 k-points, bands at 2 k-points): 39 s on 16 vCPUs (AMD EPYC).", "r²SCAN single point, 2 runs (8 atoms): 6 s (50 k-points) and 6 s (196 k-points) on 4 vCPUs (AMD EPYC).", "r²SCAN single point with band energies, 2 runs (8 atoms, 50 k-points): 4 s (bands at 12 k-points) and 7 s (bands at 48 k-points) on 4 vCPUs (AMD EPYC).", "r²SCAN+SOC single point with band energies (8 atoms, 50 k-points, with a search for the band edges over many further k-points): 8 s on 16 vCPUs (AMD EPYC).", "Together these used 14 vCPU-minutes.", "Of these, the runs added for a study of the band edges with spin–orbit coupling (methods run: r²SCAN, r²SCAN+SOC) used 3.7 vCPU-minutes.", "A calculation may also rest on runs that weren't added for it."]}}